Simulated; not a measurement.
{"formula": "Mg3Al2Si3O12", "space_group": "Ia-3d", "property": "the elastic constants, and the bulk, shear and Young's moduli, in a hybrid", "method": {"name": "small strains in a hybrid, starting from the crystal as relaxed in PBE0", "program": "dft", "run_in": "PBE0", "as_run": ["The DFT code strained the relaxed crystal in PBE0. Its stresses are corrected for a coarse k-mesh by runs of r²SCAN."], "in_general": "The crystal is strained slightly along each independent direction, in the hybrid that relaxed it and its own magnetic order. Each cell's atoms are relaxed on a coarse k-mesh, and r²SCAN's change of stress on a fine one corrects for that, except in a magnetic or correlated insulator, or where a strain nearly closes r²SCAN's gap. The moduli are Hill's means at 0 K. The DFT code relaxes the crystal and each strained cell's atoms, and gives the stresses. Our own scripts combine them and fit the constants."}, "notes": ["The DFT code strained the relaxed crystal in PBE0. Its stresses are corrected for a coarse k-mesh by runs of r²SCAN."], "values": {"bulk_modulus_in_GPa": 173, "shear_modulus_in_GPa": 91, "Young's_modulus_in_GPa": 231}, "structure": {"cell": {"a": 11.445}, "sites": [["Mg", "24c", 0.125, 0, 0.25], ["Al", "16a", 0, 0, 0], ["Si", "24d", 0.375, 0, 0.25], ["O", "96h", 0.0329, 0.5503, 0.3467]], "relaxed_in": "PBE0", "starting_structure": "a measured one from the Crystallography Open Database"}, "notes_on_the_results": {"notes": ["Elastic constants in GPa (atoms relaxed under strains of about 1%): C₁₁ = 296, C₁₂ = 111, C₄₄ = 89.5.", "A polycrystal, by Hill's mean: bulk modulus 173 GPa, shear modulus 90.7 GPa, Young's modulus 231 GPa, Poisson's ratio 0.28.", "Held at the hybrid's lattice and not its own, and with its atoms relaxed, r²SCAN gives a bulk modulus of 176 GPa and a shear modulus of 94.1 GPa."]}, "run_times": {"this_calculation": ["r²SCAN relaxation in a fixed cell for the elastic constants, 3 runs (80 atoms, 3×3×3 k-mesh): from 28 s (4 steps) to 90 s (6 steps) on 16 vCPUs, summing to 3.1 min.", "PBE0 relaxation in a fixed cell for the elastic constants, 2 runs (80 atoms, 2 k-points, 4 steps): 24 to 32 s each on 16 vCPUs (AMD EPYC).", "r²SCAN single point for the elastic constants, 2 runs (80 atoms, 2 k-points): 9 s each on 4 vCPUs (AMD EPYC).", "r²SCAN single point for the elastic constants, 2 runs (80 atoms, 3×3×3 k-mesh): 19 s each on 16 vCPUs (AMD EPYC).", "Together these used 76 vCPU-minutes."]}}